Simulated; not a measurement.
{"formula": "BaAl4S7", "space_group": "Pmn2_1", "property": "surface energy and band edges", "of": {"face": "(0 1 0)", "termination": "Ba (out of BaS3), with 3 S (out of BaS3) at 1.98 Å and 2 Al at 2.13 Å beneath it as cut"}, "method": {"name": "r²SCAN on a slab, with HSE06 for the band edges that are marked so", "program": "dft", "known_error": "In our tests on ten faces, ionisation energies were on average 0.4 eV off in HSE06 and 0.8 in r²SCAN, and up to 1.1 and 1.7 too low (MgO), and seven faces' affinities 0.3 and 0.4 eV off on average, and up to 0.9 and 1.2; the surface energy is untested."}, "notes": ["The band edges are the crystal's own, and leave out the face's states in the gap.", "The cut isn't flat, but goes round some atoms.", "The cut breaks 18.1 Ba–S (3.57 to 3.80 Å) and 4.5 Al–S (2.30 Å) bonds per nm², for the two new faces together.", "The slab is bare and stoichiometric. A learned potential (PET-OMat) chose its cut and starting positions, from which r²SCAN relaxed it, with its middle held. A reconstruction may have been missed.", "The remaining notes are on the crystal's structure and ground state.", "The gap in r²SCAN is typically 20 to 30% too narrow, by our tests."], "caution": "Some of these results are doubtful; see the notes after them.", "values": {"surface_energy_J_per_m2": 0.72, "ionisation_energy_eV": 4.49, "electron_affinity_eV": 0.91, "ionisation_energy_hse06_eV": 4.9, "electron_affinity_hse06_eV": 0.75, "gap_at_face_eV": 3.19, "filled_surface_states_above_valence_top_eV": 0.11, "empty_surface_states_below_conduction_bottom_eV": 0.28, "tensile_surface_stress_averaged_over_directions_N_per_m": -0.6, "outer_atoms_move_out_from_slab_middle_A": {"Ba": -0.85}}, "structure": {"cell": {"a": 14.908, "b": 6.253, "c": 5.924}, "sites": [["Ba", "2a", 0, 0.1566, 0], ["Al", "4b", 0.1194, 0.6711, 0.4009], ["Al", "4b", 0.2479, 0.1848, 0.4179], ["S", "2a", 0, 0.856, 0.5152], ["S", "4b", 0.1168, 0.3283, 0.5058], ["S", "4b", 0.1193, 0.6939, 0.0232], ["S", "4b", 0.2511, 0.1672, 0.0286]], "relaxed_in": "r²SCAN", "starting_structure": "a measured one from the Crystallography Open Database", "slab": {"atoms": 72, "thickness_A": 18.8, "surface_cell": {"a": 5.92, "b": 14.91, "gamma": 90.0}}}, "ground_state": {"method": "r²SCAN", "program": "dft", "energy_above_hull_meV_per_atom": 0, "magnetic_order": "none"}, "notes_on_the_results": {"notes": ["The lowest of the face's empty states lies only 1.18 eV under the vacuum level, and so may reach well outside the face.", "Another cut of this face gives 0.61 J/m²."]}, "run_times": {"this_property": ["The learned potential PET-OMat, first guess at the structure, which DFT may not use (24 atoms): 8 s on 4 vCPUs (AMD EPYC).", "The learned potential PET-OMat, screening and relaxations of candidate slabs, 5 runs: from 58 s (at most 128 atoms, 1 face) to 5.2 min (at most 128 atoms, 14 faces) on 16 vCPUs, summing to 15 min.", "r²SCAN single point, 16 runs: from 20 s (48 atoms, 16 k-points) to 2.4 min (72 atoms, 36 k-points, cell with vacuum) on 16 vCPUs (AMD EPYC), summing to 13 min.", "r²SCAN single point, 11 runs: from 16 s (24 atoms, 6 k-points, cell with vacuum) to 45 s (48 atoms, 3 k-points, cell with vacuum) on 4 vCPUs, summing to 6.3 min.", "r²SCAN relaxation in a fixed cell, 12 runs (cell with vacuum): from 20 s (24 atoms, 9 k-points, 5 steps) to 75 s (96 atoms, 6 k-points, 6 steps) on 16 vCPUs, summing to 8.4 min.", "r²SCAN single point with band energies, 6 runs (cell with vacuum): from 81 s (48 atoms, 16 k-points, bands at 29 k-points) to 2.6 min (96 atoms, 8 k-points, bands at 22 k-points) on 16 vCPUs (AMD EPYC), summing to 12 min.", "r²SCAN single point with band energies, 2 runs (24 atoms, bands at 1 k-point): 13 s (12 k-points) and 17 s (18 k-points) on 4 vCPUs (AMD EPYC).", "HSE06 single point with band energies (24 atoms, 12 k-points, bands at 3 k-points): 32 s on 16 vCPUs (AMD EPYC).", "HSE06 single point, 6 runs (cell with vacuum): from 94 s (24 atoms, 6 k-points) to 18 min (48 atoms, 3 k-points) on 16 vCPUs (AMD EPYC), summing to 45 min.", "Together these used 25 vCPU-hours.", "These runs were for 7 cuts of its faces together."]}}